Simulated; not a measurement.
{"formula": "Cs4InAsCl12", "space_group": "P4/mmm", "property": "refractive index and optical absorption", "method": {"name": "r²SCAN+rVV10 by independent particles, moved to HSE06's gap, without excitons, local fields, phonons or spin–orbit coupling", "program": "dft", "known_error": "In our tests on 54 crystals with direct gaps over 1.2 eV, it missed the refractive index measured below the gap by 3% on average, while Abbe numbers were about a quarter too high, and absorption near the edge was often only half the measured."}, "notes": ["The onsets share the error of HSE06's gap. In our tests on 31 oxides and halides of Zn, Cd, Ga, In, Ge, Sn or Sb, HSE06's gap was nearly always narrower than the measured one, by 0.55 eV on average."], "caution": "Some of these results are doubtful; see the notes after them.", "values": {"refractive_index_at_long_wavelengths": 1.84, "electronic_permittivity": 3.38, "refractive_index_at_589_nm": 2.0, "refractive_index_at_589_nm_by_polarisation": {"across c": 1.88, "along c": 2.23}, "birefringence_at_long_wavelengths": 0.021, "birefringence_at_589_nm": 0.341, "abbe_number": null, "onset_of_direct_absorption_at_1_per_μm_eV": 1.84, "onset_above_band_gap_eV": 0.26, "onset_of_direct_absorption_at_10_per_μm_eV": 2.24, "direct_absorption_at_589_nm_per_μm": 5.8, "efficiency_of_an_ideal_solar_cell_0.5_μm_thick_by_direct_absorption_percent": 20.6}, "structure": {"cell": {"a": 7.293, "c": 9.978}, "sites": [["Cs", "4i", 0, 0.5, 0.2345], ["In", "1a", 0, 0, 0], ["As", "1d", 0.5, 0.5, 0.5], ["Cl", "2g", 0, 0, 0.2567], ["Cl", "2h", 0.5, 0.5, 0.2731], ["Cl", "4j", 0.2448, 0.2448, 0], ["Cl", "4k", 0.279, 0.279, 0.5]], "relaxed_in": "r²SCAN+rVV10", "starting_structure": "a guess, made by putting other elements into another crystal's structure, and relaxing or resizing it with learned potentials"}, "ground_state": {"method": "r²SCAN+rVV10", "program": "dft", "energy_above_hull_meV_per_atom": 0, "magnetic_order": "none"}, "notes_on_the_results": {"notes": ["Every transition is moved up by 0.86 eV, which makes the least direct gap 1.58 eV, as in HSE06. That is also its band gap. The calculated cell is nearly 4 copies of a smaller one, whose bands it folds together, so the least direct gap here may be an indirect gap of that smaller cell.", "The transition across r²SCAN+rVV10's least direct gap, at Γ in this cell's folded zone, is forbidden or nearly so: its Kane energy 2|p|²/m is under 0.01 eV. No transition at that point up to 3.0 eV higher has a mean Kane energy of 1 eV.", "Some polarisation reaches 1 per μm at 1.83 eV, and at 1.93 eV all of them do, a spread of 0.10 eV. By axis, it is first reached at 1.83 eV across c and 1.93 eV along c.", "Up to 9 eV, the mean ε₂, smoothed by 0.1 eV, has 5 peaks, of which the lowest in energy and the most prominent are 1.5 at 2.3 eV, 1.0 at 6.4 eV, 3.6 at 7.2 eV and 5.6 at 8.9 eV.", "Light of 589 nm lies above the direct gap, so the index there is the real part of a complex one, which we haven't tested and which can change fast with the wavelength. The mean index doesn't rise from 656 nm to 486, where it is 2.12 and 1.51, so it has no Abbe number.", "Sunlight (AM1.5G) offers 26.2 mA/cm² above the band gap of 1.58 eV, of which a film 500 nm thick on a mirror, with no reflection at its front, absorbs 17.6. With only the radiative loss of a perfect absorber with that gap, a film's efficiency would be 20.6%. That is as uncertain as the absorption near the edge.", "The shift exceeds the gap that it corrects, so the strength of the absorption near the edge is uncertain.", "The remaining notes are on the crystal's structure and ground state.", "At its size, the gap in r²SCAN+rVV10 is typically 20 to 40% too narrow, by our tests, and can be under half the real one."]}, "run_times": {"this_property": ["HSE06 single point with band energies (18 atoms, 32 k-points, bands at 1 k-point): 31 s on 32 vCPUs (Intel Xeon).", "r²SCAN+rVV10 single point with independent-particle optics (18 atoms, 64 k-points, 168 bands, k·p interpolation between the k-points): 78 s on 4 vCPUs (Intel Xeon).", "r²SCAN+rVV10 single point with independent-particle optics (18 atoms, 64 k-points, 1 k-point for the optics, 29 empty bands): 38 s on 4 vCPUs (Intel Xeon).", "Together these used 24 vCPU-minutes."]}}